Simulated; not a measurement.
{"formula": "Ca2NiTe4O10Cl2", "space_group": "P-1", "property": "orbital make-up of the electronic states", "method": {"name": "r²SCAN+U (U = 2.4 eV on Ni), with Löwdin's projections of the states", "program": "our DFT code", "known_error": "In our tests on eleven compounds of Cr to Ni, VASP's U, which acts on other orbitals than our DFT code's, gave the d states 1 to 9 points more of the valence edge, in one made the lowest empty state another band's, and moved the d states' centre up by up to 0.4 eV and the anion's p down by up to 0.6 in the five where those were compared, while another choice of orbitals often changes a share by 10 to 60% of itself."}, "notes": ["Our DFT code projects the states on free atoms' orbitals, made orthogonal by Löwdin's method, and our own script averages over energy, so counts and shares are approximate.", "A shell's centre is the mean energy of the middle 80% of its filled states, over all its element's atoms, and its marks are the means around their 10% and 90% points. Its count includes its share of the bonds, so a formally empty shell has one too.", "What a shell has below the lowest energy that is counted, as in the 2s bands of N, O and F, is left out, so its count can be short.", "Energies are from the valence-band top, and states are counted down to −12 eV, or −17 for Te 5s. A shell may have gaps between its marks, so its centre is a mean and needn't be a level. Weight in a distant band can pull a mark far out, and the centre too.", "The U lowers the filled states of the shell that it acts on and raises the empty ones, so these figures depend on its size.", "The shares of the highest filled and the lowest empty state are means over any states that are degenerate with them. Those within 0.3 eV can differ, since a flatter band nearby can outweigh that state.", "The rest of the states lies in shells that aren't named, such as most elements' outer s, or in no orbital, as between the atoms. Most metals' empty p shells aren't projected on, so their neighbours' counts and shares take in part of that weight.", "The empty d shell of Ca is projected on for the shares, and not for the counts.", "The d shell of Ca is wide enough to take in part of the neighbours' states, so its weight in the filled states can be too high.", "These states are calculated without spin–orbit coupling, which would split Te 5p.", "The remaining notes are on the crystal's structure and ground state.", "In our tests on oxides of divalent Mn or Ni, the gap in r²SCAN with a U was mostly too narrow, by up to 1.8 eV.", "r²SCAN+U can choose the wrong magnetic order, or give one to a crystal that really has none."], "caution": "The crystal's structure or ground state is in some doubt; see the notes after the results.", "values": {"filled_shells": {"Ni 3d": {"electrons_per_atom": 8.2, "centre_eV": -2.55, "lower_mark_eV": -4.9, "upper_mark_eV": -0.7}, "Te 5s": {"electrons_per_atom": 1.4, "centre_eV": -8.36, "lower_mark_eV": -10.9, "upper_mark_eV": -1.2}, "Te 5p": {"electrons_per_atom": 1.9, "centre_eV": -4.35, "lower_mark_eV": -6.2, "upper_mark_eV": -1.4}, "Cl 3p": {"electrons_per_atom": 5.7, "centre_eV": -1.51, "lower_mark_eV": -3.4, "upper_mark_eV": -0.5}, "O 2p": {"electrons_per_atom": 5.1, "centre_eV": -2.84, "lower_mark_eV": -6.0, "upper_mark_eV": -0.9}}, "shares_within_0.3_eV_of_the_valence_band_top_percent": {"O 2p": 56, "Ni 3d": 17, "Cl 3p": 16, "Te 5p": 4, "Te 5s": 4, "Ca 3d": 1, "the rest": 2}, "shares_within_0.3_eV_of_the_conduction_band_bottom_percent": {"Ni 3d": 61, "Te 5p": 17, "O 2p": 7, "Cl 3p": 6, "Ca 3d": 1, "the rest": 8}, "shares_of_the_highest_filled_state_percent": {"O 2p": 63, "Ni 3d": 23, "Cl 3p": 8, "Te 5p": 2, "Te 5s": 1, "the rest": 2}, "shares_of_the_lowest_empty_state_percent": {"Te 5p": 40, "Ni 3d": 33, "O 2p": 11, "Cl 3p": 2, "Ca 3d": 2, "the rest": 12}, "other_spins_edge_below_the_valence_band_top_eV": 0.2, "other_spins_edge_above_the_conduction_band_bottom_eV": 0.2, "top_and_bottom_have_opposite_spins": true}, "structure": {"cell": {"a": 5.497, "b": 7.191, "c": 8.737, "alpha": 70.41, "beta": 79.45, "gamma": 77.47}, "sites": [["Ca", "2i", 0.1688, 0.0995, 0.6052], ["Ni", "1a", 0, 0, 0], ["Te", "2i", 0.3903, 0.1811, 0.1095], ["Te", "2i", 0.3895, 0.5856, 0.6484], ["Cl", "2i", 0.1125, 0.6372, 0.1437], ["O", "2i", 0.1117, 0.0556, 0.1849], ["O", "2i", 0.1669, 0.7972, 0.5394], ["O", "2i", 0.3321, 0.3991, 0.5246], ["O", "2i", 0.3501, 0.0438, 0.8728], ["O", "2i", 0.4503, 0.1797, 0.3236]], "relaxed_in": "r²SCAN+U (U = 2.4 eV on Ni)", "starting_structure": "a calculated one from the Open Quantum Materials Database"}, "ground_state": {"method": "r²SCAN+U", "program": "our DFT code", "energy_above_hull_meV_per_atom": 0, "magnetic_order": "ferromagnetic", "kind_of_order_is_decided_in_this_method": false}, "notes_on_the_results": {"notes": ["The remaining notes are on the crystal's structure and ground state.", "The magnetic order is undecided, since the lowest states are too close to rank with confidence.", "The gap depends on the order: in r²SCAN+U and on the same k-points, another state, with opposed spins and no net moment, has a gap that is 0.14 eV wider."]}, "run_times": {"this_property": ["Our DFT code, r²SCAN+U single point with density of states, 2 runs (19 atoms, 60 k-points, 693-point k-mesh for the density of states, spin-polarised): 2.5 to 3.3 min each on 16 vCPUs (AMD EPYC).", "Of these, the runs added for the analysis of the shells (methods run: r²SCAN+U) used 39 vCPU-minutes.", "Of these, the runs added for the analysis of the band edges (methods run: r²SCAN+U) used 53 vCPU-minutes.", "A calculation may also rest on runs that weren't added for it."]}}